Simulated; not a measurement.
{"property": "core-level binding energies and their shifts (XPS)", "surface": "β-Si₃N₄(0001) with 6.0 OH and 6.0 NH per nm²", "species": "F2 (fluorine), after a reaction on the surface. It is split into HF (with H from the slab, with no bond to the surface) and F (bonded to the surface's N). Within the adsorbate 1 F–F bond opened. Within the slab 1 N–H bond opened.", "structure_from": "r²SCAN+rVV10 in our DFT code relaxed it, after a search with a learned potential. That search was for the whole adsorbate and met this product on the way, so other products may lie lower, and the barrier to it wasn't calculated. In that functional it lies at -2.52 eV from the clean slab and the free adsorbate.", "series": ["Core levels of the products of the adsorption of fluorinating gases on β-Si₃N₄(0001) with 6.0 OH and 6.0 NH per nm², changing the gas", "Core levels of the products of the adsorption of F2 on β-Si₃N₄(0001), changing how the surface is ended"], "slab": "The slab was cut from the bulk crystal, with five atomic planes. Its lowest layers are held at the bulk's places, and their cut bonds are capped with H. Its top was annealed with the learned potential PET-MAD-S 1.6, and r²SCAN+rVV10 then chose among several forms. Here its cell has 45 Si, 60 N, 36 H, 9 O and 2 F in all, on 1.50 nm², which makes 0.67 of the added species per nm². The crystal's own narrow channels run straight through the slab, to its held back. Its lowest empty level lies at its back. The clean face is metastable, as a rearranged form of a slab of 150 atoms lies about 5.2 eV lower in r²SCAN+rVV10.", "definition": "A binding energy is the energy that takes one electron out of that atom's core shell, with the other electrons relaxed and the nuclei held, as in the main line of an X-ray photoelectron spectrum (XPS). It counts from the clean face's vacuum level, with the substrate's own lines held where they are on the clean face, as spectra are aligned in practice. A measured spectrum counts from the sample's Fermi level, and so lies several eV lower, so it's the distances between the lines here, the substrate's included, that compare with one. A shift is this line less the other, so that a positive one is a higher binding energy. Its initial-state part is the change in the depth of the shell's Kohn–Sham level without a hole, and its final-state part is the rest, which is negative where the hole is better screened. Satellites, multiplets and vibrations are left out.", "method": "Plane-wave PAW DFT in VASP 6.6.1, in r²SCAN, HSE06 and PBEsol, all on that one structure, with a cutoff of 450 eV, real-space projectors, Gaussian smearing of 0.05 eV, the Γ point, and the Coulomb kernel cut off across the vacuum. The PAW files are Si_GW, N_GW, H, O and F. Each energy is the difference of two self-consistent total energies, with and without the hole (ΔSCF). The hole is spherical and has no spin, and the rest of the core is frozen. The runs have no spin. The electron leaves the slab. Our own classical correction turns the thin slab, with a hole in every cell, into a thick solid with one hole. It treats the hole as a charge in a layered dielectric (after Komsa and Pasquarello, Phys. Rev. Lett. 110, 095505, 2013), whose permittivity is the slab's own answer to a field in r²SCAN. With a hole the bands' fillings are held, with few or no empty bands, so VASP's warnings of too few bands and of their order are expected. The energy is minimised until a step gains under 3 meV, or for at most 16 steps (twice, if those still gain over 30), in PBEsol from the ground state's orbitals, and then in each other functional from the last one's. That aims at the state which grows out of the ground state, though where the hole pulls an empty level down, electrons can drift into it. Charges are Bader's, from critic2, and count the hole's own. They're only a rough guide to a shift, since a hole makes its atom's basin swell, and the border between two atoms of one element moves easily. So a species' gain of Bader electrons overstates what the hole draws from the slab, most of all where its atom is bonded to the surface. A bond here is a distance within about 0.4 Å of the sum of two covalent radii.", "scale": "The calculation gives only differences, so each functional is made to match one measured line of each element, which no shift depends on: F 1s at 694.31 eV in HF gas (as given by Beach, 1985); N 1s at 405.52 eV in NH3 gas (as given by Jana and Herbert, 2023); Si 2p3/2 at 107.1 eV in SiH4 gas (our estimate from the 107.3 eV that Ozaki et al., 2016 give for Si 2p, which we take for the doublet's centre).", "known_errors": "Our lab check was on OH, water and small molecules on oxides, half of them on TiO₂. r²SCAN missed 14 measured shifts between two lines of one element in one sample by 0.30 eV on average, or 11% of their mean size (HSE06 by 0.31 eV and PBEsol by 0.29 eV), and by 1.1 at most, and had the right sign in 14 of the 14 of 0.2 eV or more. It missed 4 distances between lines of unlike elements by 0.34 eV on average, or 0.16% (HSE06 by 0.26 eV and PBEsol by 0.53 eV), and by 0.5 at most. That met our own marks. It had no case like this one, with such a species on this sort of substrate, so these values' errors may be larger. On the molecules by which we chose the PAW files, r²SCAN's shifts differed on average from those of all-electron PySCF, whose whole core relaxes, by 0.03 eV for F (3%; 8 molecules; 0.01 eV in the final-state part alone), 0.04 eV for N (1%; 8 molecules; 0.02 eV in the final-state part alone) and 0.18 eV for Si (7%; 6 molecules; 0.11 eV in the final-state part alone). In tests on a few insulators and semiconductors, a line moved by 0.03 eV on average and 0.16 at most with the holes twice as far apart, at the same coverage (21 holes, in PBEsol); by 0.03 eV on average and 0.10 at most with a thicker slab (9 holes, in PBEsol); by 0.01 eV on average and 0.08 at most with a finer k-mesh (15 holes, in PBEsol); by 0.03 eV on average and 0.13 at most with a cutoff of 600 eV and exact projectors (9 holes, in r²SCAN). Between our thin slabs of one compound, the distance of the substrate's own lines from each other varies by up to about 0.4 eV (0.7 in SrTiO₃). No shift of a surface species from a free molecule was checked against measurements, and such a one also has the error of the face's vacuum level. The lines are for this coverage, and include the field of the species in the other cells. In three PBEsol tests outside metals, a quarter of the coverage moved a line by 0.14 to 0.37 eV, or 14 to 27% of the species' change to the vacuum level. A line also depends on its structure: bonds 0.02 Å shorter moved one molecule's Hf 4f by 0.22 eV.", "substrate": {"about": "Its own lines are of a hole on one atom near the clean slab's middle, which is only 4 Å under its outermost atoms, moved by their initial-state shifts to the mean of that element's atoms there.", "binding_energy_eV": {"Si 2p3/2": {"r²SCAN": 107.09, "HSE06": 107.14, "PBEsol": 106.93}, "N 1s": {"r²SCAN": 402.82, "HSE06": 402.9, "PBEsol": 402.92}}, "standard_deviation_of_those_atoms'_levels_in_r²SCAN_eV": {"Si": 0.03, "N": 0.1}, "electronic_permittivity_in_the_slab's_middle_in_r²SCAN": 4.0, "change_of_the_vacuum_level_from_the_clean_face's_in_r²SCAN_eV": 0.26}, "lines": [{"line": "F 1s", "atom": "F1", "which_is": "F, bonded to N of the surface", "atoms_like_it_with_itself": 1, "bond_lengths_ang": {"surface N": [1.45]}, "hydrogen_bonds": ["accepted from O, 1.77 Å from the H"], "height_over_the_clean_face's_outermost_heavy_atom_ang": -0.3, "doubt": "Its energy was slow to settle, probably as electrons drifted into a level that the hole pulls down. So every functional's value may include some or all of that transfer, and a measured line may be split, or lie higher. ", "binding_energy_eV": {"r²SCAN": 691.81, "HSE06": 691.94, "PBEsol": 691.81}, "shifts": [{"from": "free F2's F bonded to F", "eV": {"r²SCAN": -4.93, "HSE06": -4.79, "PBEsol": -5.03}, "initial-state_part_in_r²SCAN_eV": -1.33, "final-state_part_in_r²SCAN_eV": -3.6}], "in_r²SCAN": {"bader_charge_without_and_with_the_hole_e": [-0.41, 0.1], "species'_gain_of_bader_electrons_with_the_hole": 0.49, "correction_for_the_hole's_images_already_included_eV": 1.91}}, {"line": "F 1s", "atom": "F2", "which_is": "F in HF (which has no bond to the surface), bonded to H", "atoms_like_it_with_itself": 1, "bond_lengths_ang": {"H": [0.94]}, "hydrogen_bonds": ["donated to O, 1.74 Å from the H"], "height_over_the_clean_face's_outermost_heavy_atom_ang": 1.4, "binding_energy_eV": {"r²SCAN": 691.69, "HSE06": 691.67, "PBEsol": 691.61}, "shifts": [{"from": "free F2's F bonded to F", "eV": {"r²SCAN": -5.06, "HSE06": -5.07, "PBEsol": -5.23}, "initial-state_part_in_r²SCAN_eV": -3.73, "final-state_part_in_r²SCAN_eV": -1.33}], "in_r²SCAN": {"bader_charge_without_and_with_the_hole_e": [-0.81, -0.02], "species'_gain_of_bader_electrons_with_the_hole": 0.18, "correction_for_the_hole's_images_already_included_eV": 2.25}}, {"line": "N 1s", "atom": "N3", "which_is": "surface N bonded to 2 Si, and to F of the species", "atoms_like_it_with_itself": 1, "bond_lengths_ang": {"Si": [1.72, 1.75], "species F": [1.45]}, "hydrogen_bonds": ["accepted from O, 2.31 Å from the H"], "height_over_the_clean_face's_outermost_heavy_atom_ang": -1.4, "doubt": "Its energy was slow to settle, probably as electrons drifted into a level that the hole pulls down. So every functional's value may include some or all of that transfer, and a measured line may be split, or lie higher. ", "binding_energy_eV": {"r²SCAN": 405.28, "HSE06": 405.58, "PBEsol": 405.28}, "shifts": [{"from": "the substrate's own line", "eV": {"r²SCAN": 2.45, "HSE06": 2.68, "PBEsol": 2.37}, "initial-state_part_in_r²SCAN_eV": 2.15, "final-state_part_in_r²SCAN_eV": 0.3}], "in_r²SCAN": {"bader_charge_without_and_with_the_hole_e": [-1.23, -0.94], "correction_for_the_hole's_images_already_included_eV": 1.87}}], "agreement_of_the_functionals": {"shifts_whose_sign_they_agree_on": 3, "shifts_whose_sign_they_disagree_on": 0, "their_mean_span": "0.24 eV, or 6% of the shifts' mean size"}, "clean_face's_top_atoms'_binding_energies_in_r²SCAN_eV": ["N bonded to H and 2 Si, 1.4 Å deep: 403.61", "N bonded to 3 Si, 1.2 Å deep: 402.98", "N bonded to 3 Si, 2.8 Å deep: 403.04"], "structure": {"about": "In Å, with z along the outward normal. The atoms with lines are numbered, and the rest of the species and the slab's nearest atoms follow.", "cell_ang": [[13.158, 0.0, 0.0], [-6.579, 11.395, 0.0], [0.0, 0.0, 20.0]], "atoms": ["F1 0.00 0.00 0.00", "F2 -0.78 -1.83 1.63", "N3 0.34 0.82 -1.16", "H -1.33 -1.12 1.33", "Si -0.48 2.33 -1.02", "O -2.58 -0.48 0.32", "Si 0.77 -0.19 -2.52", "H 1.71 -0.06 0.49", "H -2.77 -1.41 0.08", "H -1.44 -2.85 -0.34", "O 2.52 -0.54 0.33", "N 0.06 3.05 -2.50", "N -2.16 2.02 -0.86", "O -0.02 3.16 0.29", "N 2.48 -0.36 -2.50", "N 0.28 0.65 -3.95", "N 0.06 -1.75 -2.38", "H 0.90 3.44 0.24", "Si -2.85 0.45 -1.01", "N -2.17 -2.82 -1.07", "H 1.76 -2.47 -0.38", "O -0.01 -4.51 0.30", "H 0.90 -4.18 0.30", "Si -0.43 2.24 -3.95", "N -2.39 -0.38 -2.47", "Si 3.40 -0.42 -1.02", "Si -1.67 -1.95 -2.47"]}, "run_times": ["the ground state of a slab in VASP, in PBEsol and then r²SCAN and then HSE06, with its answer to a field (152 atoms): 1,793 s on 16 vCPUs (AMD EPYC).", "a core hole of a slab in VASP, in PBEsol and then r²SCAN and then HSE06, 3 runs (152 atoms): 846 to 1,434 s each on 16 vCPUs (AMD EPYC)."]}